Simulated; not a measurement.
{"formula": "CuCrHfS4", "space_group": "Cm", "property": "magnetic ground state among collinear orders", "method": {"name": "r²SCAN", "program": "dft", "known_error": "On insulators without a U in our tests, it told rightly whether a magnet has a net moment or is an antiferromagnet in 124 of 135, missed measured ordered moments by 0.4 μB on average, and gave an order to 9 of 22 that really have none. Its competing phases and elements may have used any of our builds. Put on one zero, their energies agreed within 0.13 meV per atom in nine of ten, but about one magnetic run in fifty ended in another state."}, "notes": ["The moments are spins alone, and a site's is that within a sphere whose radius is about 0.4 of its atom's shortest bond.", "A label such as S3 counts that element's sites, in the structure's order.", "The values with spin–orbit coupling rest on a further run, with no atom moved and the spins started along c. All the others leave it out."], "caution": "Some of these results are doubtful; see the notes after them.", "values": {"magnetic_order": "antiferromagnetic", "kind_of_order_is_decided_in_this_method": true, "net_moment_μB_per_formula_unit": 0.0, "site_moments_μB": {"Cr": [2.73, -2.73], "S3": [0.03, -0.03], "S4": [0.04, -0.04]}, "with_spin_orbit": {"sizes_of_spin_moments_μB": {"Cr": 2.73}}, "without_it_on_the_same_k_points": {"sizes_of_spin_moments_μB": {"Cr": 2.73}}, "list_of_orders": [{"order": "the ground state's order (spins opposed in none of the Cr–Cr pairs at 3.58 Å, all at 6.16 Å and all at 6.53 Å)", "energy_meV_per_magnetic_atom": -7.6}, {"order": "spins opposed in none of the Cr–Cr pairs at 3.58 Å, all at 6.16 Å and half at 6.53 Å", "energy_meV_per_magnetic_atom": -7.5}, {"order": "spins opposed in none of the Cr–Cr pairs at 3.58 Å, all at 6.16 Å and none at 6.53 Å", "energy_meV_per_magnetic_atom": -7.4}, {"order": "spins opposed in none of the Cr–Cr pairs at 3.58 Å, none at 6.16 Å and all at 6.53 Å", "energy_meV_per_magnetic_atom": -0.2}, {"order": "parallel spins", "energy_meV_per_magnetic_atom": 0}, {"order": "spins opposed in all of the Cr–Cr pairs at 3.58 Å, none at 6.16 Å and half at 6.53 Å", "energy_meV_per_magnetic_atom": 12.8}]}, "structure": {"cell": {"a": 12.552, "b": 3.58, "c": 6.156, "beta": 98.79}, "sites": [["Cu", "2a", 0, 0, 0], ["Cr", "2a", 0.2176, 0, 0.0652], ["Hf", "2a", 0.712, 0, 0.5598], ["S", "2a", 0.0974, 0, 0.7065], ["S", "2a", 0.3253, 0, 0.4252], ["S", "2a", 0.5968, 0, 0.1838], ["S", "2a", 0.8229, 0, 0.9456]], "relaxed_in": "r²SCAN", "starting_structure": "a calculated one from the Alexandria database"}, "ground_state": {"method": "r²SCAN", "program": "dft", "energy_above_hull_meV_per_atom": 53}, "notes_on_the_results": {"notes": ["By their coarse meshes of k-points, the list's energies can be several meV off.", "The crystal lies 53 meV per atom above another structure of this formula, one from the Materials Project in space group Imma.", "Spins are parallel out to 3.58 Å, and opposed in all of the Cr–Cr pairs at 6.16 Å and in all at 6.53 Å.", "This is the lowest state found from nine collinear starts. The list's distances and energies, per Cr, are from rougher runs with fewer k-points, on the structure relaxed from parallel spins. With the full k-points, and relaxed only where that promised a gain, this state lies 7.4 meV per Cr below parallel spins. Relaxing this order promised next to no gain, so its structure is the one to which the parallel start relaxed. The list leaves out further states, from +4.1 up.", "Without a U, the gap in r²SCAN of a compound with moments on an open d shell can be several times too narrow."]}}